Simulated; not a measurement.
{"formula": "BiHgOS", "space_group": "C2", "property": "effective masses", "method": {"name": "r²SCAN without spin–orbit coupling or phonons, as the bare bands' conductivity masses, averaged over each edge's carriers at 300 K", "program": "The DFT code and BoltzTraP2 26.3.1", "known_error": "Without spin–orbit coupling, masses in compounds of Tl, Pb, Bi, Po or At can be far off, and in our tests on two lead chalcogenides were about four times the measured ones or more."}, "notes": ["A carrier's mass is the harmonic mean over directions.", "The distance to the next band is the least at one k-point, among the states within 0.1 eV of the edge.", "Spin–orbit coupling on its heavy atoms can change the masses markedly.", "Coordinates of k are in the reciprocal axes of the conventional cell.", "The remaining notes are on the crystal's structure and ground state.", "Without spin–orbit coupling, the gap in r²SCAN of a compound of Pb, Bi or Po can be far wider than the real one, as it is in PbTe and Bi₂Te₃.", "With spin–orbit coupling a gap in r²SCAN is usually too narrow, so it needn't be nearer the real one than the gap without."], "caution": "Some of these results are doubtful; see the notes after them.", "values": {"electron_mass_mₑ": 0.39, "electron_masses_by_direction_mₑ": {"at 9° from [10−1]": 0.17, "along b": 0.68, "at 31° from [101]": 2.3}, "electron_density_of_states_mass_mₑ": 0.99, "effective_density_of_conduction_states_at_300_K_per_cm3": 2.5e+19, "conduction_bottom_at": "zone-boundary point k = (1, 0, −0.5)", "distance_to_the_next_conduction_band_eV": 0.37, "hole_mass_mₑ": 1.6, "hole_masses_by_direction_mₑ": {"along b": 0.63, "at 29° from [101]": 5.5, "at 11° from [10−1]": 8.0}, "hole_density_of_states_mass_mₑ": 6.7, "effective_density_of_valence_states_at_300_K_per_cm3": 4.4e+20, "valence_top_at": "near k = (0.36, 0.49, −0.22)", "distance_to_the_next_valence_band_eV": 0.01}, "structure": {"cell": {"a": 5.518, "b": 5.494, "c": 11.552, "beta": 99.07}, "sites": [["Bi", "4c", 0.202, 0, 0.889], ["Hg", "4c", 0.1162, 0.1003, 0.4102], ["O", "2a", 0, 0.2628, 0], ["O", "2a", 0, 0.7637, 0], ["S", "4c", 0.174, 0.5279, 0.7531]], "relaxed_in": "r²SCAN", "starting_structure": "a calculated one from the Open Quantum Materials Database"}, "ground_state": {"method": "r²SCAN", "program": "dft", "energy_above_hull_meV_per_atom": 11, "magnetic_order": "none"}, "notes_on_the_results": {"notes": ["HSE06 puts the conduction bottom at zone-boundary point k = (0, 1, 0), so the electrons' masses may differ from these.", "HSE06 puts the valence top at zone-boundary point k = (0.5, 0.5, −0.5), so the holes' masses may differ from these."]}, "run_times": {"this_property": ["r²SCAN single point with band energies, 2 runs (8 atoms, 48 k-points): 8 s (bands at 2 k-points) and 20 s (bands at 102 k-points) on 4 vCPUs (Intel Xeon).", "r²SCAN single point with band energies, 4 runs (8 atoms, 48 k-points): from 19 s to 28 s (both of those: bands at 320 k-points) on 16 vCPUs (Intel Xeon), summing to 88 s.", "BoltzTraP2, band interpolation and Boltzmann transport (8 atoms, 5 bands, 611 irreducible k-points): 13 s on 4 vCPUs (Intel Xeon).", "Together these used 26 vCPU-minutes."]}}